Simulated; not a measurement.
{"formula": "NdOF", "space_group": "R-3m", "property": "band gap under pressure", "method": {"name": "r²SCAN, from cells of slightly less and more volume with the shape and atoms relaxed, at 0 K", "program": "our DFT code", "known_error": "In our tests of r²SCAN on nine mostly stiff crystals without moments, the gap's dE/d ln V was on average 1.0 eV from the measured one and its dE/dP 7 meV per GPa, though a soft crystal's error per GPa can be many times that; none of those tests used our PAW files with 4f in the core."}, "notes": ["With 4f held in the core, the band edges are those of the other electrons, and the real crystal may have a 4f level between them.", "The remaining notes are on the crystal's structure and ground state.", "Nd is calculated as trivalent, with its 4f electrons held in the core, so their moment and levels are left out. Its PAW file is pslibrary's, regenerated with an added f projector that was set by agreement with VASP.", "The gap in r²SCAN is usually too narrow, but the 4f levels that are left out, above all Pr's and Tb's, can really lie inside a wide gap, and make the real one narrower still."], "values": {"gap_slope_with_pressure_meV_per_GPa": 11.1, "gap_slope_with_log_volume_eV": -1.49, "least_direct_gap_slope_with_log_volume_eV": -1.49, "hydrostatic_bulk_modulus_GPa": 133}, "structure": {"cell": {"a": 3.967, "c": 19.748}, "sites": [["Nd", "6c", 0, 0, 0.242], ["O", "6c", 0, 0, 0.1216], ["F", "6c", 0, 0, 0.3698]], "relaxed_in": "r²SCAN", "starting_structure": "a measured one from the Crystallography Open Database"}, "ground_state": {"method": "r²SCAN", "program": "our DFT code", "energy_above_hull_meV_per_atom": 0, "band_gap_eV": 4.95, "magnetic_order_without_4f_moments": "none"}, "notes_on_the_results": {"notes": ["With 2% less and more volume (steps of 0.02 in ln V), and the shape and atoms relaxed, the pressure changes by +2.80 and −2.54 GPa, which is a bulk modulus of 133 GPa. Each 1% of volume changes a by 0.31% and c by 0.37%.", "The r²SCAN gap changes by +29 meV when squeezed and by −30 meV when stretched, so dE/d ln V is −1.49 eV and dE/dP is 11.1 meV per GPa.", "The gap stays direct, so the least direct gap has nearly the same slope."]}, "run_times": {"this_property": ["Our DFT code, r²SCAN relaxation in a fixed cell, 5 runs (6 atoms, 500 k-points): from 10 s (1 step) to 16 s (5 steps) on 4 vCPUs (AMD EPYC), summing to 66 s.", "Our DFT code, r²SCAN single point with band energies, 3 runs (6 atoms, 108 k-points, bands at 50 k-points): 6 to 7 s each on 4 vCPUs (AMD EPYC), summing to 19 s.", "Together these used 5.7 vCPU-minutes."]}}